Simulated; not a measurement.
{"formula": "AgHgPS4", "space_group": "Pc", "property": "refractive index and optical absorption", "method": {"name": "r²SCAN by independent particles, moved to HSE06's gap, without excitons, local fields, phonons or spin–orbit coupling", "program": "dft", "known_error": "In our tests on 54 crystals with direct gaps over 1.2 eV, it missed the refractive index measured below the gap by 3% on average, while Abbe numbers were about a quarter too high, and absorption near the edge was often only half the measured."}, "notes": ["If p, d or f levels of Hg form a band edge, spin–orbit coupling mixes them, which can brighten a weak or forbidden transition, though not one that parity forbids.", "The onsets share the error of HSE06's gap. In our tests on 80 compounds of Cu or Ag, HSE06 missed the measured gap by 0.35 eV on average, and was usually too narrow.", "The remaining notes are on the crystal's structure and ground state.", "r²SCAN puts Cu's and Ag's filled d levels too high, so such a compound's gap is typically 0.6 to 1.1 eV too narrow, and can close."], "structure": {"cell": {"a": 6.32, "b": 6.486, "c": 9.835, "beta": 129.13}, "sites": [["Ag", "2a", 0, 0.1379, 0], ["Hg", "2a", 0.2457, 0.3156, 0.745], ["P", "2a", 0.49, 0.1839, 0.4963], ["S", "2a", 0.1302, 0.3091, 0.2832], ["S", "2a", 0.4294, 0.1193, 0.0261], ["S", "2a", 0.6225, 0.3478, 0.7172], ["S", "2a", 0.7762, 0.2148, 0.4602]], "relaxed_in": "r²SCAN", "starting_structure": "a calculated one from the Open Quantum Materials Database"}, "values": {"refractive_index_at_long_wavelengths": 2.55, "electronic_permittivity": 6.5, "refractive_index_at_589_nm": 2.75, "refractive_index_at_589_nm_by_polarisation": {"along b": 2.7, "at 15° from a": 2.77, "at 54° from c": 2.78}, "birefringence_at_long_wavelengths": 0.066, "birefringence_at_589_nm": 0.081, "abbe_number": null, "onset_of_direct_absorption_at_1_per_μm_eV": 2.96, "onset_above_band_gap_eV": 0.43, "onset_of_direct_absorption_at_10_per_μm_eV": 3.19, "direct_absorption_at_589_nm_per_μm": 0, "efficiency_of_an_ideal_solar_cell_0.5_μm_thick_by_direct_absorption_percent": 4.4}, "ground_state": {"method": "r²SCAN", "program": "dft", "energy_above_hull_meV_per_atom": 0, "magnetic_order": "none"}, "notes_on_the_results": {"notes": ["Every transition is moved up by 0.67 eV, which makes the least direct gap 2.60 eV, as in HSE06. The band gap in HSE06 is 2.53 eV, and without phonons nothing is absorbed between the two.", "The transition across r²SCAN's least direct gap, at Γ, is forbidden or nearly so: its Kane energy 2|p|²/m is under 0.01 eV. The first transition at that point whose mean Kane energy is 1 eV or more lies 0.34 eV higher.", "Direct absorption that is under 1 per μm, but can still matter in a thick piece, begins at the least direct gap of 2.60 eV.", "The polarisations' onsets lie close together: their spread, from where one reaches 1 per μm to where all do, is 0.07 eV.", "Up to 10 eV, the mean ε₂, smoothed, has peaks of 6.9 at 3.6 eV, 7.3 at 5.7 eV and 6.5 at 8.0 eV.", "The mean index rises by 0.1981 from 656 to 486 nm, for an Abbe number of 8.8, which doesn't count, since the crystal absorbs at or near those wavelengths.", "Sunlight (AM1.5G) offers 5.8 mA/cm² above the band gap of 2.53 eV, of which a film 500 nm thick on a mirror, with no reflection at its front, absorbs 2.2 by direct transitions. With only the radiative loss of a perfect absorber with that gap, a film's efficiency would be 4.4%."]}, "run_times": {"this_property": ["HSE06 single point with band energies (14 atoms, 36 k-points, bands at 8 k-points): 52 s on 16 vCPUs (AMD EPYC).", "r²SCAN single point with independent-particle optics, 2 runs (14 atoms, 54 k-points): 31 s (1 k-point for the optics, 24 empty bands) and 7.0 min (59 empty bands) on 4 vCPUs (AMD EPYC).", "Together these used 44 vCPU-minutes."]}}